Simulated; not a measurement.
{"formula": "La3Cu2Zn7", "space_group": "R-3m", "property": "Bader charges", "method": {"name": "r²SCAN, with Bader's analysis of the density", "program": "our DFT code", "known_error": "In our tests on over 100 crystals, our DFT code's and VASP's mean charges of an element differed by 0.01 e in the median, and by about 0.3 e at most, in perchlorates, where our DFT code's match a calculation with all the electrons."}, "notes": ["Sites are numbered by element in the order of the structure's list, and are given only where an element's atoms differ by 0.05 e or more.", "A Bader charge is not an oxidation state: in a salt it's usually smaller, and in an alloy it also counts how the atoms share the space.", "Our own script averages the atoms' charges, and gives any maximum of the density on a bond between two like atoms of a non-metal or metalloid to those atoms.", "Electrons between the atoms, as in an electride, count as an atom's unless the density has a maximum there."], "values": {"mean_charges_e": {"La": 1.19, "Cu": -0.4, "Zn": -0.4}, "charges_of_unlike_sites_e": {"La1": 1.43, "La2": 1.07, "Zn1": -0.61, "Zn2": -0.36}, "mean_basin_volumes_Å3": {"La": 23.0, "Cu": 15.7, "Zn": 18.0}}, "structure": {"cell": {"a": 5.471, "c": 26.184}, "sites": [["La", "3a", 0, 0, 0], ["La", "6c", 0, 0, 0.1471], ["Cu", "6c", 0, 0, 0.334], ["Zn", "3b", 0, 0, 0.5], ["Zn", "18h", 0.1673, 0.8327, 0.2562]], "relaxed_in": "r²SCAN", "starting_structure": "a calculated one from the Alexandria database"}, "ground_state": {"method": "r²SCAN", "program": "our DFT code", "energy_above_hull_meV_per_atom": 57, "magnetic_order": "none"}, "run_times": {"this_property": ["Our DFT code, r²SCAN single point with Bader charges (12 atoms, 500 k-points): 43 s on 4 vCPUs (AMD EPYC)."]}}